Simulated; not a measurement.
{"formula": "Ba5Pd2Zn5", "space_group": "C2/m", "property": "Bader charges", "method": {"name": "r²SCAN, with Bader's analysis of the density", "program": "our DFT code", "known_error": "In our tests on over 100 crystals, our DFT code's and VASP's mean charges of an element differed by 0.01 e in the median, and by about 0.3 e at most, in perchlorates, where our DFT code's match a calculation with all the electrons."}, "notes": ["Sites are numbered by element in the order of the structure's list, and are given only where an element's atoms differ by 0.05 e or more.", "A Bader charge is not an oxidation state: in a salt it's usually smaller, and in an alloy it also counts how the atoms share the space.", "Our own script averages the atoms' charges, and gives any maximum of the density on a bond between two like atoms of a non-metal or metalloid to those atoms.", "Electrons between the atoms, as in an electride, count as an atom's unless the density has a maximum there."], "values": {"mean_charges_e": {"Ba": 1.12, "Pd": -1.13, "Zn": -0.67}, "charges_of_unlike_sites_e": {"Ba1": 1.18, "Ba2": 1.13, "Ba3": 1.1, "Zn1": -0.94, "Zn2": -0.4, "Zn3": -0.81}, "mean_basin_volumes_Å3": {"Ba": 31.4, "Pd": 29.5, "Zn": 32.5}}, "structure": {"cell": {"a": 17.592, "b": 4.396, "c": 12.813, "beta": 130.18}, "sites": [["Ba", "2a", 0, 0, 0], ["Ba", "4i", 0.3122, 0, 0.4229], ["Ba", "4i", 0.3871, 0, 0.194], ["Pd", "4i", 0.3834, 0, 0.7399], ["Zn", "2c", 0, 0, 0.5], ["Zn", "4i", 0.0752, 0, 0.3147], ["Zn", "4i", 0.2941, 0, 0.8408]], "relaxed_in": "r²SCAN", "starting_structure": "a calculated one from the Alexandria database"}, "ground_state": {"method": "r²SCAN", "program": "our DFT code", "energy_above_hull_meV_per_atom": 57, "magnetic_order": "none"}, "run_times": {"this_property": ["Our DFT code, r²SCAN single point with Bader charges (12 atoms, 288 k-points): 23 s on 16 vCPUs (AMD EPYC)."]}}